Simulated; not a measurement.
{"formula": "Al4Si2O8(OH)F3", "space_group": "Pc", "property": "band gap", "method": {"name": "HSE06, without phonons or spin–orbit coupling, but for the values that name the coupling", "program": "dft"}, "values": {"band_gap_eV": 7.86, "gap_type": "direct", "valence_top_at": "Γ", "conduction_bottom_at": "Γ", "least_direct_gap_eV": 7.86, "band_gap_with_spin_orbit_eV": 7.86}, "structure": {"cell": {"a": 4.663, "b": 8.843, "c": 9.594, "beta": 119.05}, "sites": [["Al", "2a", 0, 0.1193, 0], ["Al", "2a", 0.0221, 0.3809, 0.8355], ["Al", "2a", 0.3333, 0.1193, 0.3378], ["Al", "2a", 0.6874, 0.3814, 0.5002], ["H", "2a", 0.8356, -0.0029, 0.7564], ["Si", "2a", 0.3591, 0.1925, 0.6679], ["Si", "2a", 0.6587, 0.3111, 0.1676], ["O", "2a", 0.0405, 0.0033, 0.8542], ["O", "2a", 0.0514, 0.2811, 0.6673], ["O", "2a", 0.3174, 0.0063, 0.6686], ["O", "2a", 0.3129, 0.2631, 0.0108], ["O", "2a", 0.3929, 0.2417, 0.5114], ["O", "2a", 0.6278, 0.2612, 0.3253], ["O", "2a", 0.7019, 0.2421, 0.8264], ["O", "2a", 0.7193, 0.4941, 0.1682], ["O", "2a", 0.9635, 0.219, 0.1665], ["F", "2a", 0.3539, 0.498, 0.3605], ["F", "2a", 0.6683, 0.003, 0.4814], ["F", "2a", 0.9687, 0.4988, 0.9748]], "relaxed_in": "r²SCAN", "starting_structure": "a calculated one from the Materials Project"}, "ground_state": {"method": "r²SCAN", "program": "dft", "energy_above_hull_meV_per_atom": 4, "band_gap_eV": 6.71, "magnetic_order": "none"}, "notes_on_the_results": {"notes": ["Spin–orbit coupling doesn't change the gap in r²SCAN on this structure, and so is taken not to change HSE06's."], "on_the_method": {"known_error": "In our tests on 19 crystals other than halides to which it gave over 6 eV, HSE06 missed the measured gap, mostly an edge of absorption, by 0.65 eV on average, and was usually too narrow."}}, "run_times": {"this_property": ["HSE06 single point with band energies (38 atoms, 16 k-points, bands at 4 k-points): 33 s on 16 vCPUs (Intel Xeon).", "r²SCAN+SOC single point with band energies (38 atoms, 36 k-points, with a search for the band edges over many further k-points): 2.4 min on 16 vCPUs (Intel Xeon).", "Together these used 47 vCPU-minutes.", "Of these, the runs added for a study of the band edges with spin–orbit coupling (methods run: r²SCAN+SOC) used 38 vCPU-minutes.", "A calculation may also rest on runs that weren't added for it."]}}